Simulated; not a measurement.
{"series": "Al(dmap)(CH3)* (dmap is 1-dimethylamino-2-propoxide, C5H12NO), on the clean faces of conductors", "what_changes": "the face", "about": "These values are gathered from the members' own records, and the series may have further members that aren't given here. A pair of members is compared in the methods that have both. The methods disagree on it if two put it in opposite orders, each by more than any stated margin, and it's otherwise too close to tell if one is within that margin. Signs are counted likewise. A percentage is null where the mean size is within the margin. Agreement between methods doesn't show that they're right.", "quantities": [{"quantity": "the energy of Al(solid) + 6 CH4(g) + H2O(g) + NH3(g) → Al(dmap)(CH3)* + 7 H2(g), in eV", "methods_and_checks": ["Plane-wave PAW DFT. rev-vdW-DF2 made the structures and vibrations, from starts that learned potentials proposed, and r²SCAN+rVV10, optB88-vdW and RPBE are single points on those structures. optB88-vdW is close kin to rev-vdW-DF2, so their agreement shows little, and RPBE has no dispersion, so it binds large fragments too weakly. A star marks what is adsorbed. Each fragment is alone in its cell on a clean face, where a film that grows is crowded and rough. Energies are electronic, with no zero-point energy unless they say so. Against 9 binding energies of H, O and small molecules on Ru, Rh and Ir, derived from measurements, the mean absolute error was 0.33 eV (29% of the mean size) in rev-vdW-DF2, 0.49 (43%) in r²SCAN+rVV10, 0.33 (29%) in optB88-vdW and 0.29 (25%) in RPBE. In rev-vdW-DF2, all of them were too strong. RPBE's error is mostly that of NH₃ and two alkanes, which it binds too weakly or not at all. In rev-vdW-DF2, 7 differences between them of over 0.2 eV (0.61 on average) were 25% off, and 100% had the right sign. So rev-vdW-DF2 missed our pass mark (0.2 eV and 25%, with differences under 50% off and 85% right in sign). Trends between faces are barely tested. No measured case had a halogen, a precursor or a large ligand, or was on Mo or a compound. In all 26 whole reactions that were checked against tabulated enthalpies (of metal halides, carbonyls and RuO₄), all four methods put the way from the gaseous precursor to the film too far uphill, by a mean 1.6 to 1.9 eV a molecule (47% to 57% of the mean size). Their spread doesn't show this error, and how it's shared among the steps is unknown."], "members": [{"member": "Cu(111)", "rev-vdW-DF2": 2.5, "r²SCAN+rVV10": 2.75, "optB88-vdW": 2.11, "RPBE": 5.28}, {"member": "Ni(111)", "rev-vdW-DF2": 1.83, "r²SCAN+rVV10": 2.21, "optB88-vdW": 1.45, "RPBE": 4.79}, {"member": "NiAl(100)", "note": "In DFT 2 of its 5 starts didn't stay whole, and the lowest of those became Al(dmap)* + CH3*, so this minimum may be a high and short-lived one, whose energy is no guide to how strongly the face binds it.", "r²SCAN+rVV10": 2.27, "optB88-vdW": 1.43, "RPBE": 4.41}, {"member": "NiAl(110)", "rev-vdW-DF2": 1.89, "r²SCAN+rVV10": 2.23, "optB88-vdW": 1.55, "RPBE": 4.64}, {"member": "Ni₂Al₃(10-11)", "rev-vdW-DF2": 2.05, "r²SCAN+rVV10": 2.54, "optB88-vdW": 1.68, "RPBE": 4.6}, {"member": "η₂-CuAl(001)", "rev-vdW-DF2": 2.1, "r²SCAN+rVV10": 2.58, "optB88-vdW": 1.67, "RPBE": 4.76}, {"member": "θ-CuAl₂(001)", "rev-vdW-DF2": 2.28, "r²SCAN+rVV10": 2.76, "optB88-vdW": 1.92, "RPBE": 4.77}, {"member": "θ-CuAl₂(101)", "rev-vdW-DF2": 2.11, "r²SCAN+rVV10": 2.33, "optB88-vdW": 1.79, "RPBE": 4.72}]}]}